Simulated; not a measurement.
{"formula": "La2Mg16Ag", "space_group": "R3m", "property": "vacancy", "of": {"defect": "Mg vacancy", "site": ["Mg", "9b", 0.1686, 0.8314, 0.848], "charge": 0}, "method": {"name": "r²SCAN supercell, relaxed in a fixed cell", "program": "dft", "known_error": "In 25 pure metals the vacancy's energy was 0.3 eV from the measured one on average and up to 1.1 eV off; no alloy or metallic compound was checked, and of magnetic compounds only two oxides, whose O vacancies were 0.3 and 0.9 eV too high."}, "notes": ["It is in a supercell of 57 atoms that repeats every 10.3 Å.", "In the compound the chemical potential of Mg is at most its element's, and wherever it is lower, the vacancy costs less by as much.", "An element's sites are numbered in the order in which the structure lists them."], "values": {"formation_energy_with_its_atom_put_in_its_element_eV": 0.97, "the_same_with_no_atom_moved_eV": 1.22, "element_as": "hcp Mg (space group P6_3/mmc)", "change_of_net_moment_muB": 0.0}, "structure": {"cell": {"a": 10.265, "c": 15.14}, "sites": [["La", "3a", 0, 0, 0], ["La", "3a", 0, 0, 0.3358], ["Mg", "3a", 0, 0, 0.5799], ["Mg", "9b", 0.1652, 0.8348, 0.1544], ["Mg", "9b", 0.1686, 0.8314, 0.848], ["Mg", "9b", 0.1715, 0.8285, 0.5013], ["Mg", "18c", 0.0004, 0.2978, 0.6684], ["Ag", "3a", 0, 0, 0.7714]], "relaxed_in": "r²SCAN", "starting_structure": "a calculated one from the Alexandria database"}, "ground_state": {"method": "r²SCAN", "program": "dft", "energy_above_hull_meV_per_atom": 22, "magnetic_order": "none"}, "notes_on_the_results": {"notes": ["Of the sites that DFT relaxed, the cheapest is Mg3.", "Relaxing moves the nearest atoms: 8 Mg by between 0.35 Å inwards and 0.03 Å outwards; 1 Ag by 0.41 Å outwards.", "A learned potential (PET-OMat) gave DFT its first guesses, and found no other low minimum by pushing the atoms around this vacancy. From the undistorted crystal, DFT reached the same energy. Also relaxed: Mg4, 0.04 eV higher (its largest move is Mg's 0.40 Å); Mg2, 0.17 eV higher (its largest move is Mg's 0.51 Å); Mg5, 0.26 eV higher (its largest move is Mg's 0.19 Å); Mg1, 0.49 eV higher. Part of that comparison is only on the relaxation's coarser k-points."]}, "run_times": {"this_property": ["The learned potential PET-OMat, relaxations of a supercell with a vacancy (56 atoms, 5 defect positions): 58 s on 16 vCPUs (Intel Xeon).", "r²SCAN relaxation in a fixed cell, 10 runs (18 k-points): from 30 s (56 atoms, 4 steps) to 2.4 min (56 atoms, 5 steps) on 16 vCPUs, summing to 9.3 min.", "r²SCAN single point, 26 runs: from 21 s (19 atoms, 432 k-points) to 3.7 min (56 atoms, 18 k-points, spin-polarised) on 16 vCPUs, summing to 41 min.", "r²SCAN single point (19 atoms, 54 k-points): 48 s on 4 vCPUs (Intel Xeon).", "Together these used 14 vCPU-hours.", "Its runs, timed or not, include those on the perfect crystal, but not any shared ones behind its element's energy."]}}